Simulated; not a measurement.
{"defect": "a vacancy of O", "place": "0.4 Å into the amorphous HfO₂ from interface 2, amorphous La₂O₃ over amorphous HfO₂", "stack": "amorphous La₂O₃ on amorphous HfO₂", "series": ["the O vacancy in a stack of amorphous La₂O₃ on amorphous HfO₂, by its depth at interface 2, amorphous La₂O₃ over amorphous HfO₂"], "model": "The clean cell has 210 atoms and is 11.0 × 11.0 Å in the plane. It repeats 13 Å of amorphous La₂O₃ and 12 Å of amorphous HfO₂, with no vacuum. The periodic stack has 13 Å of amorphous La₂O₃ and 12 Å of amorphous HfO₂, with two abrupt interfaces and no hydrogen. Both glasses were melted and quenched together, with walls to keep their cations from mixing, on the learned potential NEP89, and then annealed on the learned potential PET-MAD, while a restraint kept the layers from polarising along the normal. This one was chosen from 8 that r²SCAN relaxed, by their energies, gaps, built-in fields and odd coordinations. r²SCAN aged it by keeping whichever of 280 local disturbances lowered it, and relaxed its atoms and its period at a fixed area. It is one model of many possible local structures.", "method": "Plane-wave PAW DFT in our DFT code, with waves that fade out about a cutoff of 510 eV and end at 561, the one k-point (¼, ¼, ¼) and 0.01 eV of Gaussian smearing. The meta-GGA r²SCAN and the screened hybrid HSE06 each relaxed all the atoms, at a fixed lattice. The learned potential PET-MAD, which knows no charge, relaxed 64 starts near this site and proposed 6 forms. Rough neutral single points, and then the relaxed states' orbitals, suggested which charges could be stable with the Fermi level between about -0.7 and 5.0 eV on HSE06's scale below. No charge past ±4 was tried, nor past ±2 in a cell that differs from the clean one only by an O atom or an added H. r²SCAN relaxed the likeliest forms, and some that were built by rule, with the charge +2, +1, 0, −1 or −2. In each charge that it held, it also relaxed any new form among the lowest two that another learned potential found from those forms and 32 or more distortions. That search had two rounds, whose starts and forms are counted together, repeats included. The second had more and other distortions, and handed up to twice as many forms to r²SCAN. HSE06 relaxed the lowest of them and further starts, with the charge +2, +1, 0, −1 or −2. Each charge's lowest state was then solved again, in every functional, with a free spin and a search for lower electronic states. A charge counts only if it stays at the defect. Its periodic images are removed by this study's own solution of Komsa and Pasquarello's model, with a Gaussian charge and a fitted dipole between layers of calculated permittivity, lined up at the far atoms. As a check, HSE06 relaxed each state again in a cell of twice the area, without that search. A layer's band edges are calculated apart, in the same functional on a k-mesh, and lined up by the potential at its inner atoms. They are the bulk material's, and lack a thin layer's confinement, though a monolayer's are those of the lone sheet. A crystal's have r²SCAN's shift from spin–orbit coupling, which nothing else has, and a glass's lie in the tails of its bands. No energy has vibrations or temperature.", "known_errors": "Against 10 measured levels of dangling bonds at Si and SiC under SiO₂, HSE06 was 0.58 eV off on average (28% of the gap). That failed our check, as it did no better between like cases than predicting no change. On Si its +1/0 levels were on average 0.31 eV too low (28%), and its 0/−1 levels 0.13 eV too high (12%). On SiC those of a C adatom over a second-layer C, which may not be the measured centre, were 2.01 eV too high (62%). Against 46 measured levels of main-group defects in bulk crystals, placed in the middle of such stacks' channels, HSE06 gave a value for 43, and was 0.13 eV off on average (7% of the gap). That missed our marks, but beat predicting no change between like cases. Against 24 measured levels of transition metals placed likewise, HSE06 was 0.18 eV off on average (13% of the gap). That passed our check. Against 9 measured levels in insulators, which are less surely assigned, HSE06 gave a value for 7, and was 0.54 eV off on average (8% of the insulator's calculated gap), mostly too low. That missed our marks, but beat predicting no change between like cases. Against 36 measured valence offsets at insulators, HSE06 was 0.73 eV off on average (36% of their size), mostly too low. That missed our marks, but beat predicting no change between like cases. HSE06's isotropic hyperfine couplings were a median of 22% from 9 measured ones. That missed our marks, but beat predicting no change between like cases. A 4×4 k-mesh moved r²SCAN's formation energies of seven defects by up to 0.03 eV (about 1%) in a stack on Si that is 12 Å wide, and a Si vacancy's by 0.18 eV (about 5%) in one of 11 Å. The search for forms had one round unless the method says two, and it can miss a lower one, above all in a glass. After one round, a harder search put some charge over 0.1 eV lower in r²SCAN in 18 of 70 random defects, by 0.55 eV on average (19% of those formation energies) and up to 1.3. After two, a third round did so in 8 of 50 others, by 0.47 eV on average (23% of those formation energies) and up to 1.0. A state with fewer than two unpaired electrons had our DFT code's light search for lower electronic states, and its standard one lowered none of 180 such states. In 139 defects, VASP's r²SCAN levels on the same structures differed by 0.02 eV on average (0.8% of the first layer's HSE06 gap).", "notes": ["In charge −2 the atoms ended in different forms in HSE06 and r²SCAN, so part of their difference is one of structure.", "In a cell of twice the area, charge +2 relaxed to other bonds, which is part of its change there.", "In HSE06's charge +1 and −2 the atoms that have moved or rebonded reach nearly or right across the cell, so that form may need its own periodic images. ", "No vacancy was annealed. An ionic glass can close up around an ionised one, so charge +2 may reach lower forms, which would raise its levels. In two bulk cells of amorphous IGZO, anneals gained 0.5 to 0.9 eV, though much of that may have been the glass's own ageing.", "A level within about 1 eV of an edge of amorphous HfO₂ may be that of a carrier which the glass traps by itself, beside the defect."], "conventions": "Edges, levels and orbitals count from each functional's own valence edge of amorphous La₂O₃, where that layer comes nearest to the defect. A formation energy has the Fermi level there, and exchanges atoms with O₂ molecules. Atoms keep their numbers in the clean stack. The near atoms' places count from the defect's centre, with z across the layers. Each is at its periodic image nearest that, so a bond may cross the cell's edge. An IAO charge is an atom's charge in our DFT code's intrinsic atomic orbitals. A distortion includes any shift of whole layers against each other, which so small a cell can exaggerate.", "the_site_in_the_clean_stack_in_HSE06": {"atoms": [{"atom": "O60", "bonds_angstrom": ["Hf 2.061", "Hf 2.075", "Hf 2.424", "La 2.943"], "bond_angles_degrees": [84.5, 104.0, 110.5, 113.1, 114.0, 129.2], "iao_charge": -0.79}], "distances_between_its_neighbours_angstrom": [3.26, 3.63, 3.75, 4.07, 4.14, 4.23]}, "band_edges_eV": {"HSE06": {"amorphous La₂O₃": {"valence": 0.0, "conduction": 4.72}, "amorphous HfO₂": {"valence": -0.74, "conduction": 4.81}}, "HISS": {"amorphous La₂O₃": {"valence": 0.0, "conduction": 5.35}, "amorphous HfO₂": {"valence": -0.89, "conduction": 5.46}}, "TASK": {"amorphous La₂O₃": {"valence": 0.0, "conduction": 4.85}, "amorphous HfO₂": {"valence": -0.74, "conduction": 4.58}}, "r²SCAN": {"amorphous La₂O₃": {"valence": 0.0, "conduction": 3.73}, "amorphous HfO₂": {"valence": -0.65, "conduction": 3.79}}}, "lowest held charges as the Fermi level rises through the gap of amorphous La₂O₃": {"HSE06": ["+2", "0", "−1", "−2"], "HISS": ["+2", "0", "−1", "−2"], "TASK": ["+2", "0", "−1", "−2"], "r²SCAN": ["+2", "0", "−1", "−2"]}, "charge_transition_levels": [{"charges": "+2/+1", "eV": {"HSE06": 3.82, "HISS": 4.32, "TASK": 3.41, "r²SCAN": 3.09}, "against amorphous La₂O₃": {"in the gap": ["HSE06", "HISS", "TASK", "r²SCAN"]}, "in_HSE06": {"both_charges_can_be_the_lowest": false, "mass_weighted_distortion_angstrom_root_u": 9.8, "note": "The two charges differ in their bonds, so the distortion and any relaxation energy include that rebonding, which may have a barrier.", "from the edges of amorphous La₂O₃, eV": {"over_valence": 3.82, "under_conduction": 0.9}, "from the edges of amorphous HfO₂, eV": {"over_valence": 4.56, "under_conduction": 0.99}, "at the fixed atoms of charge +1": {"vertical_level_eV": 2.07, "relaxation_energy_eV": 1.75}}}, {"charges": "+2/0", "eV": {"HSE06": 3.67, "HISS": 4.2, "TASK": 3.19, "r²SCAN": 2.94}, "against amorphous La₂O₃": {"in the gap": ["HSE06", "HISS", "TASK", "r²SCAN"]}, "in_HSE06": {"both_charges_can_be_the_lowest": true, "mass_weighted_distortion_angstrom_root_u": 22.6, "note": "The two charges differ in their bonds, so the distortion and any relaxation energy include that rebonding, which may have a barrier.", "from the edges of amorphous La₂O₃, eV": {"over_valence": 3.67, "under_conduction": 1.06}, "from the edges of amorphous HfO₂, eV": {"over_valence": 4.41, "under_conduction": 1.14}, "eV in a cell of twice the area": 3.62}}, {"charges": "+1/0", "eV": {"HSE06": 3.51, "HISS": 4.09, "TASK": 2.96, "r²SCAN": 2.78}, "against amorphous La₂O₃": {"in the gap": ["HSE06", "HISS", "TASK", "r²SCAN"]}, "in_HSE06": {"both_charges_can_be_the_lowest": false, "mass_weighted_distortion_angstrom_root_u": 23.3, "note": "The two charges differ in their bonds, so the distortion and any relaxation energy include that rebonding, which may have a barrier.", "from the edges of amorphous La₂O₃, eV": {"over_valence": 3.51, "under_conduction": 1.21}, "from the edges of amorphous HfO₂, eV": {"over_valence": 4.26, "under_conduction": 1.3}, "at the fixed atoms of charge +1": {"vertical_level_eV": 4.72, "relaxation_energy_eV": 1.21}, "at the fixed atoms of charge 0": {"vertical_level_eV": 1.84, "relaxation_energy_eV": 1.68}}}, {"charges": "0/−1", "eV": {"HSE06": 4.16, "HISS": 4.75, "TASK": 3.74, "r²SCAN": 3.4}, "against amorphous La₂O₃": {"in the gap": ["HSE06", "HISS", "TASK", "r²SCAN"]}, "in_HSE06": {"both_charges_can_be_the_lowest": true, "mass_weighted_distortion_angstrom_root_u": 3.9, "from the edges of amorphous La₂O₃, eV": {"over_valence": 4.16, "under_conduction": 0.57}, "from the edges of amorphous HfO₂, eV": {"over_valence": 4.9, "under_conduction": 0.66}, "at the fixed atoms of charge 0": {"vertical_level_eV": 4.89, "relaxation_energy_eV": 0.74}, "at the fixed atoms of charge −1": {"vertical_level_eV": 3.23}, "eV in a cell of twice the area": 4.17}}, {"charges": "−1/−2", "eV": {"HSE06": 4.28, "HISS": 4.93, "TASK": 3.94, "r²SCAN": 3.61}, "against amorphous La₂O₃": {"in the gap": ["HSE06", "HISS", "TASK", "r²SCAN"]}, "in_HSE06": {"both_charges_can_be_the_lowest": true, "mass_weighted_distortion_angstrom_root_u": 12.1, "note": "The two charges differ in their bonds, so the distortion and any relaxation energy include that rebonding, which may have a barrier.", "from the edges of amorphous La₂O₃, eV": {"over_valence": 4.28, "under_conduction": 0.45}, "from the edges of amorphous HfO₂, eV": {"over_valence": 5.02, "under_conduction": 0.53}, "at the fixed atoms of charge −1": {"vertical_level_eV": 4.96}, "at the fixed atoms of charge −2": {"vertical_level_eV": 2.99, "relaxation_energy_eV": 1.28}}}], "U = E(q+1) + E(q−1) − 2E(q), in eV, by q": {"+1": {"HSE06": -0.3, "HISS": -0.23, "TASK": -0.44, "r²SCAN": -0.31}, "0": {"HSE06": 0.64, "HISS": 0.67, "TASK": 0.77, "r²SCAN": 0.62}, "−1": {"HSE06": 0.12, "HISS": 0.18, "TASK": 0.21, "r²SCAN": 0.21}}, "charge_states": [{"charge": "+2", "formation_energy_eV": {"HISS": -1.6, "r²SCAN": 0.82}, "in_HSE06": {"net_spin_moment_mu_B": 0, "atoms": [{"atom": "Hf110", "bonds_angstrom": {"O141": 2.021, "O153": 2.025, "O84": 2.027, "O89": 2.13, "O136": 2.227, "O177": 2.346}, "iao_charge": 1.57, "iao_charge_in_the_clean_stack": 1.55}, {"atom": "Hf121", "bonds_angstrom": {"O184": 1.973, "O164": 2.061, "O46": 2.094, "O141": 2.142, "O83": 2.163, "O154": 2.175}, "iao_charge": 1.52, "iao_charge_in_the_clean_stack": 1.51}, {"atom": "Hf94", "bonds_angstrom": {"O90": 1.929, "O54": 1.971, "O50": 2.013, "O145": 2.139, "O175": 2.166}, "iao_charge": 1.46, "iao_charge_in_the_clean_stack": 1.47}, {"atom": "La5", "bonds_angstrom": {"O197": 2.295, "O50": 2.336, "O57": 2.356, "O161": 2.428, "O53": 2.457}, "iao_charge": 1.13, "iao_charge_in_the_clean_stack": 1.11}, {"atom": "La6", "bonds_angstrom": {"O207": 2.329, "O57": 2.389, "O76": 2.43, "O44": 2.541, "O41": 2.643, "O83": 2.652, "O184": 2.66}, "iao_charge": 1.1, "iao_charge_in_the_clean_stack": 1.12}, {"atom": "O46", "bonds_angstrom": {"Hf121": 2.094, "La12": 2.234, "La36": 2.37}, "bond_angles_degrees": [103.6, 109.7, 143.0], "iao_charge": -0.71, "iao_charge_in_the_clean_stack": -0.71}, {"atom": "La13", "bonds_angstrom": {"O204": 2.308, "O37": 2.339, "O69": 2.386, "O76": 2.516, "O38": 2.569, "O44": 2.593}, "iao_charge": 1.04, "iao_charge_in_the_clean_stack": 1.11}, {"atom": "O41", "bonds_angstrom": {"La25": 2.43, "La27": 2.46, "La31": 2.485, "La6": 2.643}, "bond_angles_degrees": [91.9, 96.1, 97.5, 105.1, 120.9, 147.9], "iao_charge": -0.76, "iao_charge_in_the_clean_stack": -0.76}], "distances_across_the_defect_angstrom": {"Hf94–La5": 3.87, "Hf110–Hf121": 4.07, "Hf110–Hf94": 4.21, "Hf110–La5": 4.55, "Hf121–La5": 4.7, "Hf121–Hf94": 5.02}, "new_bonds_angstrom": {"La6–O184": 2.66, "La12–O180": 2.98, "La25–O44": 2.6, "La25–O204": 2.8, "La27–O41": 2.46, "La27–O83": 2.74, "O46–Hf121": 2.09, "Hf110–O177": 2.35}, "broken_bonds_angstrom": {"La6–O46": 3.62, "La13–O41": 3.84, "La18–O44": 3.18, "La23–O44": 3.31, "La24–O184": 3.51, "La25–O46": 3.61, "Hf105–O141": 3.59, "Hf125–O164": 3.45}, "largest_move_of_a_host_atom_angstrom": {"within 5 Å": 1.21, "beyond": 0.86}, "included_correction_for_periodic_images_eV": 0.05, "near_atoms_angstrom": {"O141": [-1.48, -0.15, -0.69], "Hf110": [-0.22, -0.68, -2.18], "O153": [0.87, -1.96, -1.05], "Hf94": [2.44, 0.53, 0.85], "O54": [1.1, 1.71, 1.69], "O136": [0.05, 1.52, -2.37], "Hf121": [-2.52, 1.22, 0.58], "O50": [2.08, -1.04, 2.06], "La5": [0.16, -2.37, 2.02], "O145": [2.51, 1.63, -0.98], "O164": [-1.4, 2.85, 0.01], "O184": [-1.76, 1.16, 2.4], "O53": [-1.55, -2.93, 0.35], "O175": [3.24, -0.76, -0.7], "O84": [-1.4, -2.32, -2.21], "Hf120": [-2.94, -1.84, -0.7], "O89": [1.7, -0.6, -3.11], "O83": [-3.67, -0.61, 0.79], "O57": [-0.9, -1.13, 3.72], "O154": [-3.56, 2.16, -1.08], "O177": [-0.57, -0.1, -4.43], "O161": [0.81, -4.35, 0.78], "O90": [4.16, 1.05, 1.55], "La6": [-3.25, -0.8, 3.4], "O46": [-4.0, 2.26, 1.63], "O197": [0.82, -3.34, 4.0], "O207": [-3.18, -3.08, 2.95], "La27": [4.93, -1.89, 1.04], "La36": [-2.89, 2.98, 3.6], "La31": [3.19, -2.55, 4.08], "La12": [5.31, 2.76, 0.26], "La25": [4.56, 1.11, 4.03], "O41": [5.13, -1.16, 3.38], "O44": [-3.99, 1.12, 4.89], "O76": [-3.16, -1.82, 5.61], "O204": [4.34, 0.86, 6.81], "La13": [-4.68, -0.32, 6.93], "O37": [-2.96, -0.86, 8.42], "O38": [-4.26, 1.94, 8.09], "O69": [5.37, -2.17, 8.1]}}, "change of HSE06's formation energy in a cell of twice the area, eV": 0.09}, {"charge": "+1", "formation_energy_eV": {"HSE06": 2.89, "HISS": 2.71, "r²SCAN": 3.92}, "in_HSE06": {"net_spin_moment_mu_B": 1, "atoms": [{"atom": "Hf110", "bonds_angstrom": {"O141": 2.009, "O153": 2.036, "O89": 2.143, "O84": 2.168, "O136": 2.203}, "iao_charge": 1.3, "iao_charge_in_the_clean_stack": 1.55}, {"atom": "Hf121", "bonds_angstrom": {"O184": 1.975, "O164": 2.063, "O46": 2.093, "O141": 2.108, "O83": 2.166, "O154": 2.168}, "iao_charge": 1.51, "iao_charge_in_the_clean_stack": 1.51}, {"atom": "Hf94", "bonds_angstrom": {"O54": 1.974, "O90": 1.985, "O50": 2.022, "O145": 2.158, "O175": 2.189}, "iao_charge": 1.38, "iao_charge_in_the_clean_stack": 1.47}, {"atom": "La5", "bonds_angstrom": {"O197": 2.309, "O50": 2.327, "O57": 2.368, "O161": 2.431, "O53": 2.442, "O153": 2.982}, "iao_charge": 1.09, "iao_charge_in_the_clean_stack": 1.11}, {"atom": "La6", "bonds_angstrom": {"O207": 2.289, "O57": 2.367, "O76": 2.394, "O184": 2.631, "O41": 2.635, "O83": 2.649, "O44": 2.812}, "iao_charge": 1.09, "iao_charge_in_the_clean_stack": 1.12}, {"atom": "O46", "bonds_angstrom": {"Hf121": 2.093, "La12": 2.277, "La36": 2.427}, "bond_angles_degrees": [100.2, 106.6, 144.4], "iao_charge": -0.74, "iao_charge_in_the_clean_stack": -0.71}, {"atom": "La13", "bonds_angstrom": {"O204": 2.306, "O37": 2.323, "O69": 2.42, "O76": 2.553, "O38": 2.582, "O44": 2.584}, "iao_charge": 1.06, "iao_charge_in_the_clean_stack": 1.11}, {"atom": "O41", "bonds_angstrom": {"La25": 2.344, "La31": 2.51, "La27": 2.572, "La6": 2.635}, "bond_angles_degrees": [90.2, 95.3, 102.9, 106.3, 114.2, 145.0], "iao_charge": -0.77, "iao_charge_in_the_clean_stack": -0.76}], "distances_across_the_defect_angstrom": {"Hf110–Hf94": 3.59, "Hf94–La5": 3.8, "Hf110–Hf121": 3.99, "Hf110–La5": 4.18, "Hf121–La5": 4.82, "Hf121–Hf94": 4.98}, "new_bonds_angstrom": {"La6–O184": 2.63, "La12–O145": 3.03, "La12–O180": 2.98, "La27–O41": 2.57, "La27–O83": 2.62, "O46–Hf121": 2.09}, "broken_bonds_angstrom": {"La6–O46": 3.57, "La13–O41": 3.75, "La24–O184": 3.6, "La25–O46": 3.38, "Hf105–O141": 3.54, "Hf125–O164": 3.66}, "largest_move_of_a_host_atom_angstrom": {"within 5 Å": 1.25, "beyond": 0.75}, "hirshfeld_spins": {"Hf110": 0.46, "Hf94": 0.22}, "hyperfine_couplings_MHz": [{"atom": "Hf110", "isotope": "Hf-177", "isotropic": 484.6, "principal_values": [475.7, 480.5, 497.7]}, {"atom": "Hf94", "isotope": "Hf-177", "isotropic": 119.8, "principal_values": [106.0, 107.0, 146.3]}, {"atom": "O153", "isotope": "O-17", "isotropic": -24.0, "principal_values": [-35.4, -18.5, -17.9]}, {"atom": "La5", "isotope": "La-139", "isotropic": 15.9, "principal_values": [14.1, 14.3, 19.4]}], "localised_orbitals": [{"eV": 2.51, "spin": "up", "filling": 1.0, "share_on_the_near_atoms": 0.9, "largest_shares": {"Hf110": 0.39, "Hf94": 0.17, "O153": 0.08}}, {"eV": 4.54, "spin": "down", "filling": 0.0, "share_on_the_near_atoms": 0.68, "largest_shares": {"Hf110": 0.26, "Hf94": 0.11, "O153": 0.05, "O141": 0.05}}], "included_correction_for_periodic_images_eV": 0.01, "near_atoms_angstrom": {"O141": [-1.6, -0.14, -0.59], "Hf110": [-0.04, -0.61, -1.76], "Hf94": [2.28, 0.51, 0.75], "O153": [0.97, -2.13, -0.88], "O54": [1.12, 1.79, 1.7], "O136": [0.07, 1.51, -2.37], "Hf121": [-2.65, 1.2, 0.65], "O50": [2.01, -0.96, 2.11], "La5": [0.21, -2.43, 1.99], "O164": [-1.53, 2.85, 0.12], "O184": [-1.82, 1.14, 2.44], "O145": [2.63, 1.71, -1.01], "O84": [-1.3, -2.34, -2.08], "O53": [-1.57, -2.98, 0.41], "O175": [3.24, -0.77, -0.75], "Hf120": [-2.93, -1.86, -0.68], "O89": [1.65, -0.63, -3.08], "O83": [-3.75, -0.65, 0.83], "O57": [-1.2, 3.66], "O154": [-3.63, 2.15, -1.03], "O90": [4.09, 0.95, 1.43], "O161": [0.8, -4.47, 0.81], "La6": [-3.26, -0.83, 3.43], "O46": [-4.15, 2.18, 1.73], "O197": [0.84, -3.36, 4.01], "La27": [4.92, -1.84, 1.01], "O207": [-3.37, -3.06, 2.94], "La36": [-2.86, 3.0, 3.61], "La31": [3.19, -2.55, 4.1], "La12": [5.21, 2.7, 0.24], "La25": [4.4, 1.14, 3.82], "O41": [5.12, -1.07, 3.46], "O44": [-3.61, 1.3, 5.22], "O76": [-3.16, -1.83, 5.6], "O204": [4.3, 0.87, 6.86], "La13": [-4.7, -0.29, 6.93], "O37": [-3.02, -0.89, 8.42], "O38": [-4.33, 1.96, 8.15], "O69": [5.34, -2.18, 8.11]}}, "higher_forms_without_the_electronic_search": {"r²SCAN": [{"eV_higher": 0.49, "net_spin_moment_mu_B": 1, "new_bonds_angstrom": {"Hf110–O177": 2.29}}]}}, {"charge": "0", "formation_energy_eV": {"HSE06": 6.4, "HISS": 6.8, "r²SCAN": 6.7}, "in_HSE06": {"net_spin_moment_mu_B": 0, "atoms": [{"atom": "Hf110", "bonds_angstrom": {"O153": 2.066, "O141": 2.101, "O84": 2.107, "O89": 2.117, "O136": 2.119}, "iao_charge": 1.24, "iao_charge_in_the_clean_stack": 1.55}, {"atom": "Hf121", "bonds_angstrom": {"O184": 1.979, "O83": 2.068, "O164": 2.131, "O154": 2.142, "O141": 2.257}, "iao_charge": 1.24, "iao_charge_in_the_clean_stack": 1.51}, {"atom": "Hf94", "bonds_angstrom": {"O54": 1.956, "O90": 1.974, "O50": 2.023, "O145": 2.063, "O175": 2.26}, "iao_charge": 1.38, "iao_charge_in_the_clean_stack": 1.47}, {"atom": "La5", "bonds_angstrom": {"O50": 2.315, "O197": 2.328, "O57": 2.418, "O53": 2.449, "O161": 2.512, "O153": 2.964}, "iao_charge": 1.01, "iao_charge_in_the_clean_stack": 1.11}], "distances_across_the_defect_angstrom": {"Hf110–Hf121": 3.27, "Hf94–La5": 3.67, "Hf110–Hf94": 3.87, "Hf110–La5": 4.18, "Hf121–Hf94": 4.2, "Hf121–La5": 4.27}, "largest_move_of_a_host_atom_angstrom": {"within 5 Å": 0.09, "beyond": 0.07}, "localised_orbitals": [{"eV": 2.16, "spin": "both", "filling": 1.0, "share_on_the_near_atoms": 0.9, "largest_shares": {"Hf110": 0.26, "Hf121": 0.26, "Hf94": 0.07, "La5": 0.05}}, {"eV": 4.72, "spin": "both", "filling": 0.0, "share_on_the_near_atoms": 0.66, "largest_shares": {"Hf110": 0.19, "Hf120": 0.11, "Hf121": 0.08, "O83": 0.04}}], "included_correction_for_periodic_images_eV": 0.0, "near_atoms_angstrom": {"Hf110": [-0.11, -0.67, -1.98], "Hf121": [-1.78, 1.12, 0.19], "Hf94": [2.33, 0.51, 0.78], "O153": [0.94, -2.15, -0.99], "O141": [-2.07, 0.06, -1.78], "O145": [2.25, 1.42, -1.07], "La5": [0.19, -2.27, 1.87], "O164": [-0.74, 2.8, -0.61], "O136": [0.11, 1.32, -2.65], "O54": [1.46, 1.9, 1.85], "O184": [-1.48, 1.92, 1.98], "O83": [-3.02, -0.45, 0.71], "O50": [2.1, -0.99, 2.13], "O53": [-1.58, -3.01, 0.35], "O175": [3.22, -0.88, -0.76], "O84": [-1.32, -2.39, -2.13], "Hf120": [-2.91, -1.85, -0.82], "O89": [1.65, -0.74, -3.15], "O57": [-1.03, 3.48], "O154": [-3.33, 2.2, -0.83], "O90": [4.21, 0.76, 1.31], "O161": [0.86, -4.43, 0.78], "O197": [0.77, -3.13, 3.96]}}, "change of HSE06's formation energy in a cell of twice the area, eV": 0.0, "higher_forms_without_the_electronic_search": {"r²SCAN": [{"eV_higher": 0.25, "net_spin_moment_mu_B": 0, "new_bonds_angstrom": {"La6–O184": 2.69, "La12–O145": 2.84, "La12–O180": 3.04, "La27–O83": 2.66, "O46–Hf121": 2.09}, "broken_bonds_angstrom": {"La6–O46": 3.53, "La24–O184": 3.56, "La25–O46": 3.34, "Hf105–O141": 3.36, "Hf125–O164": 3.71}}, {"eV_higher": 0.41, "net_spin_moment_mu_B": 0, "new_bonds_angstrom": {"La6–O184": 2.68, "La24–O70": 2.5, "La27–O41": 2.62, "La27–O83": 2.41, "O54–Hf121": 2.21}, "broken_bonds_angstrom": {"La13–O41": 3.8, "La24–O184": 3.79, "La27–O90": 3.29, "O83–Hf121": 3.49}}]}}, {"charge": "−1", "formation_energy_eV": {"HSE06": 10.56, "HISS": 11.56, "r²SCAN": 10.09}, "in_HSE06": {"net_spin_moment_mu_B": 1, "atoms": [{"atom": "Hf110", "bonds_angstrom": {"O153": 2.094, "O141": 2.097, "O84": 2.149, "O136": 2.154, "O89": 2.173}, "iao_charge": 1.1, "iao_charge_in_the_clean_stack": 1.55}, {"atom": "Hf121", "bonds_angstrom": {"O184": 1.986, "O83": 2.103, "O164": 2.165, "O154": 2.183, "O141": 2.273}, "iao_charge": 1.17, "iao_charge_in_the_clean_stack": 1.51}, {"atom": "Hf94", "bonds_angstrom": {"O54": 1.958, "O90": 1.985, "O50": 2.027, "O145": 2.064, "O175": 2.262}, "iao_charge": 1.36, "iao_charge_in_the_clean_stack": 1.47}, {"atom": "La5", "bonds_angstrom": {"O50": 2.33, "O197": 2.368, "O53": 2.426, "O57": 2.445, "O161": 2.525, "O153": 2.787}, "iao_charge": 0.98, "iao_charge_in_the_clean_stack": 1.11}], "distances_across_the_defect_angstrom": {"Hf110–Hf121": 3.14, "Hf94–La5": 3.64, "Hf110–Hf94": 3.79, "Hf110–La5": 3.98, "Hf121–La5": 4.15, "Hf121–Hf94": 4.16}, "largest_move_of_a_host_atom_angstrom": {"within 5 Å": 0.17, "beyond": 0.12}, "hirshfeld_spins": {"Hf110": 0.3, "Hf120": 0.23, "Hf121": 0.14}, "hyperfine_couplings_MHz": [{"atom": "Hf121", "isotope": "Hf-177", "isotropic": -41.2, "principal_values": [-47.3, -40.0, -36.2]}, {"atom": "Hf110", "isotope": "Hf-177", "isotropic": 20.2, "principal_values": [5.1, 17.8, 37.6]}, {"atom": "Hf120", "isotope": "Hf-177", "isotropic": 14.4, "principal_values": [6.7, 8.0, 28.5]}, {"atom": "La5", "isotope": "La-139", "isotropic": -24.0, "principal_values": [-25.9, -23.8, -22.3]}], "localised_orbitals": [{"eV": 2.03, "spin": "up", "filling": 1.0, "share_on_the_near_atoms": 0.9, "largest_shares": {"Hf121": 0.26, "Hf110": 0.26, "Hf94": 0.07, "La5": 0.06}}, {"eV": 2.34, "spin": "down", "filling": 1.0, "share_on_the_near_atoms": 0.9, "largest_shares": {"Hf121": 0.28, "Hf110": 0.26, "Hf94": 0.08, "La5": 0.07}}, {"eV": 3.54, "spin": "up", "filling": 1.0, "share_on_the_near_atoms": 0.89, "largest_shares": {"Hf110": 0.25, "Hf120": 0.17, "Hf121": 0.12, "O141": 0.05}}, {"eV": 4.85, "spin": "down", "filling": 0.0, "share_on_the_near_atoms": 0.68, "largest_shares": {"Hf110": 0.16, "Hf121": 0.12, "Hf120": 0.11, "O83": 0.04}}], "included_correction_for_periodic_images_eV": 0.04, "near_atoms_angstrom": {"Hf110": [-0.12, -0.66, -1.85], "Hf121": [-1.76, 1.06, 0.19], "Hf94": [2.33, 0.53, 0.78], "O153": [0.96, -2.18, -0.89], "O141": [-2.08, 0.09, -1.84], "La5": [0.19, -2.24, 1.79], "O145": [2.31, 1.48, -1.05], "O164": [-0.75, 2.79, -0.62], "O136": [0.15, 1.32, -2.67], "O54": [1.5, 1.95, 1.86], "O184": [-1.46, 1.88, 1.98], "O50": [2.05, -0.89, 2.19], "O83": [-3.16, -0.42, 0.71], "O175": [3.21, -0.86, -0.76], "Hf120": [-2.84, -1.81, -0.81], "O53": [-1.59, -3.08, 0.38], "O84": [-1.29, -2.44, -2.13], "O89": [1.64, -0.77, -3.12], "O57": [-1.05, 3.44], "O154": [-3.33, 2.18, -0.83], "O90": [4.23, 0.75, 1.3], "O161": [0.85, -4.46, 0.79], "O197": [0.77, -3.12, 3.91]}}, "change of HSE06's formation energy in a cell of twice the area, eV": 0.01}, {"charge": "−2", "formation_energy_eV": {"HSE06": 14.84, "HISS": 16.49, "r²SCAN": 13.7}, "in_HSE06": {"net_spin_moment_mu_B": 0, "atoms": [{"atom": "Hf110", "bonds_angstrom": {"O136": 2.102, "O141": 2.114, "O153": 2.124, "O89": 2.159, "O84": 2.372, "Hf94": 3.474}, "iao_charge": 1.06, "iao_charge_in_the_clean_stack": 1.55}, {"atom": "Hf121", "bonds_angstrom": {"O184": 1.979, "O164": 2.036, "O83": 2.096, "O154": 2.21, "O141": 2.235}, "iao_charge": 1.19, "iao_charge_in_the_clean_stack": 1.51}, {"atom": "Hf94", "bonds_angstrom": {"O54": 1.978, "O50": 2.057, "O90": 2.072, "O145": 2.199, "O175": 2.258, "Hf110": 3.474}, "iao_charge": 1.23, "iao_charge_in_the_clean_stack": 1.47}, {"atom": "La5", "bonds_angstrom": {"O50": 2.293, "O197": 2.377, "O57": 2.423, "O53": 2.426, "O161": 2.494, "O153": 2.837}, "iao_charge": 0.97, "iao_charge_in_the_clean_stack": 1.11}, {"atom": "La6", "bonds_angstrom": {"O207": 2.274, "O57": 2.342, "O76": 2.443, "O83": 2.557, "O41": 2.682, "O184": 2.788, "O44": 3.139}, "iao_charge": 1.11, "iao_charge_in_the_clean_stack": 1.12}, {"atom": "O46", "bonds_angstrom": {"La12": 2.276, "La36": 2.339, "La25": 2.427}, "bond_angles_degrees": [102.0, 118.9, 134.5], "iao_charge": -0.72, "iao_charge_in_the_clean_stack": -0.71}, {"atom": "La24", "bonds_angstrom": {"O202": 2.28, "O164": 2.297, "O168": 2.313, "O54": 2.415, "O209": 2.628, "O161": 2.633}, "iao_charge": 1.05, "iao_charge_in_the_clean_stack": 1.11}, {"atom": "O184", "bonds_angstrom": {"Hf121": 1.979, "La36": 2.414, "La1": 2.581, "La6": 2.788}, "bond_angles_degrees": [94.3, 96.1, 98.4, 100.2, 126.2, 129.7], "iao_charge": -0.72, "iao_charge_in_the_clean_stack": -0.73}], "distances_across_the_defect_angstrom": {"Hf110–Hf121": 3.27, "Hf110–Hf94": 3.47, "Hf94–La5": 3.69, "Hf110–La5": 4.03, "Hf121–La5": 4.27, "Hf121–Hf94": 4.28}, "new_bonds_angstrom": {"La1–O50": 2.87, "La6–O184": 2.79, "La12–O145": 2.54, "La27–O83": 3.14}, "broken_bonds_angstrom": {"La6–O46": 3.27, "La24–O184": 3.39, "Hf125–O164": 3.14}, "largest_move_of_a_host_atom_angstrom": {"within 5 Å": 1.05, "beyond": 0.29}, "localised_orbitals": [{"eV": 2.19, "spin": "both", "filling": 1.0, "share_on_the_near_atoms": 0.86, "largest_shares": {"Hf110": 0.26, "Hf121": 0.16, "Hf94": 0.15, "Hf125": 0.04}}, {"eV": 3.26, "spin": "both", "filling": 1.0, "share_on_the_near_atoms": 0.7, "largest_shares": {"Hf110": 0.19, "Hf121": 0.12, "Hf129": 0.1, "Hf94": 0.09}}, {"eV": 4.84, "spin": "both", "filling": 0.0, "share_on_the_near_atoms": 0.58, "largest_shares": {"Hf110": 0.12, "Hf129": 0.11, "Hf125": 0.1, "Hf121": 0.06}}], "included_correction_for_periodic_images_eV": 0.15, "near_atoms_angstrom": {"Hf110": [0.02, -0.47, -1.76], "Hf121": [-1.99, 1.05, 0.33], "Hf94": [2.25, 0.57, 0.69], "O153": [0.99, -2.14, -0.89], "O141": [-2.02, 0.08, -1.68], "O54": [1.32, 1.98, 1.72], "La5": [0.22, -2.29, 1.84], "O136": [0.09, 1.48, -2.55], "O50": [1.93, -0.8, 2.18], "O164": [-1.17, 2.84, -0.21], "O184": [-1.8, 1.44, 2.26], "O53": [-1.6, -3.0, 0.4], "O83": [-3.31, -0.53, 0.71], "O84": [-1.28, -2.43, -2.08], "O175": [3.27, -0.84, -0.75], "Hf120": [-2.89, -1.87, -0.84], "O89": [1.64, -0.76, -3.15], "O145": [3.13, 1.99, -0.74], "O57": [-1.01, -1.06, 3.53], "La1": [0.29, 0.99, 3.71], "O154": [-3.53, 2.13, -0.83], "La24": [0.15, 4.03, 1.24], "O90": [4.2, 0.59, 1.4], "O202": [1.41, 4.22, -0.64], "O161": [0.82, -4.47, 0.78], "La6": [-3.31, -0.68, 3.26], "O197": [0.8, -3.21, 3.95], "O207": [-3.68, -2.87, 2.81], "La36": [-2.9, 3.11, 3.61], "O209": [-1.44, 5.43, -0.31], "O46": [-4.72, 2.16, 2.48], "O168": [-1.45, 4.91, 2.66], "La12": [5.32, 2.5, 0.45], "La25": [4.42, 1.28, 3.78], "O76": [-3.1, -1.7, 5.47], "O44": [-3.59, 1.59, 5.42], "O41": [5.21, -0.79, 4.27]}}, "higher_forms_without_the_electronic_search": {"HSE06": [{"eV_higher": 0.04, "net_spin_moment_mu_B": 0, "new_bonds_angstrom": {"La1–O50": 2.94}, "broken_bonds_angstrom": {"La14–O47": 3.38}}]}}], "to_add_to_HSE06's_formation_energies_eV": {"with O from amorphous HfO₂ that is in equilibrium with the element Hf": -5.2}, "agreement_of_the_functionals": {"formation_energies_of_one_sign": "4 of 5"}, "run_times": ["r²SCAN relaxation in our DFT code, 22 runs (209 to 210 atoms): 86 to 1,078 s each on 16 vCPUs (AMD EPYC, AMD EPYC 9755, Intel Xeon, Intel Xeon 6975P-C).", "search of the defect's forms with the learned potential PET-MAD, 2 runs (209 atoms): 506 to 776 s each on 16 vCPUs (AMD EPYC).", "r²SCAN single point with a search for lower states in our DFT code, 8 runs (209 to 210 atoms): 329 to 1,851 s each on 16 vCPUs (AMD EPYC, Intel Xeon).", "r²SCAN rough single points on the proposed forms in our DFT code, 2 runs (209 atoms): 125 to 302 s each on 16 vCPUs (AMD EPYC 9755, Intel Xeon).", "relaxations with a learned potential, and not DFT, 10 runs (209 atoms): 6 to 16 s each on one shared H100.", "HSE06 relaxation in our DFT code, 2 runs (210 to 420 atoms): 26 to 34 s each on one H200.", "HSE06 single point with a search for lower states in our DFT code (210 atoms): 53 s on one H200.", "HSE06 relaxation in our DFT code, 4 runs (209 atoms): 1,362 to 1,758 s each on 16 vCPUs (AMD EPYC, AMD EPYC 9755, Intel Xeon Platinum 8488C).", "HSE06 relaxation in our DFT code, 2 runs (209 atoms): 792 to 1,116 s each on 32 vCPUs (AMD EPYC).", "HSE06 single point with a search for lower states in our DFT code, 12 runs (209 atoms): 1,335 to 6,603 s each on 32 vCPUs (AMD EPYC, Intel Xeon).", "HISS single point with a search for lower states in our DFT code, 5 runs (209 atoms): 1,182 to 3,872 s each on 32 vCPUs (AMD EPYC, Intel Xeon).", "HISS single point with a search for lower states in our DFT code (210 atoms): 81 s on one H200.", "TASK single point with a search for lower states in our DFT code, 6 runs (209 to 210 atoms): 364 to 986 s each on 16 vCPUs (AMD EPYC).", "HSE06 relaxation in our DFT code, 5 runs (419 atoms): 63 to 172 s each on one H100."]}